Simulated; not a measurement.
{"formula": "U2Co2Sn", "space_group": "P4/mbm", "property": "Bader charges", "method": {"name": "r²SCAN, with Bader's analysis of the density", "program": "our DFT code", "known_error": "In our tests on over 100 crystals, our DFT code's and VASP's mean charges of an element differed by 0.01 e in the median, and by about 0.3 e at most, in perchlorates, where our DFT code's match a calculation with all the electrons."}, "notes": ["A Bader charge is not an oxidation state: in a salt it's usually smaller, and in an alloy it also counts how the atoms share the space.", "Our own script averages the atoms' charges, and gives any maximum of the density on a bond between two like atoms of a non-metal or metalloid to those atoms.", "Electrons between the atoms, as in an electride, count as an atom's unless the density has a maximum there.", "The values leave out spin–orbit coupling.", "The remaining notes are on the crystal's structure and ground state.", "r²SCAN puts the magnetic metals Cr, Fe and Co too low in energy beside many of their compounds, so one that has been made can seem unstable, most of all where that element is among its competing phases.", "A partly filled 5f shell has several states in r²SCAN, and a calculation can end in one that is up to 0.1 eV per atom above the lowest, with another gap and another ranking of the magnetic orders. In our tests, r²SCAN's volumes for metals with moments on uranium ran from 4% too small to 7% too large.", "DFT can miss strong correlation in the 5f bands of uranium, so the real states at the Fermi level may be quite different.", "r²SCAN can give a metal moments that are too large, or that the real one lacks, and can choose the wrong order."], "caution": "The crystal's structure or ground state is in some doubt; see the notes after the results.", "values": {"mean_charges_e": {"U": 1.09, "Co": -0.85, "Sn": -0.48}, "mean_basin_volumes_Å3": {"U": 20.4, "Co": 15.1, "Sn": 22.5}}, "structure": {"cell": {"a": 7.268, "c": 3.54}, "sites": [["U", "4g", 0.1642, 0.6642, 0], ["Co", "4h", 0.3625, 0.8625, 0.5], ["Sn", "2b", 0, 0, 0.5]], "relaxed_in": "r²SCAN", "starting_structure": "a calculated one from the Materials Project"}, "ground_state": {"method": "r²SCAN", "program": "our DFT code", "energy_above_hull_meV_per_atom": 32, "magnetic_order": "ferrimagnetic"}, "notes_on_the_results": {"notes": ["The remaining notes are on the crystal's structure and ground state.", "The ground state's moments on uranium are the spins alone, without the orbital moments that spin–orbit coupling brings. The real moments on uranium, and their order, may be quite different, and in many such metals they vanish."]}, "run_times": {"this_property": ["Our DFT code, r²SCAN single point with Bader charges (10 atoms, 448 k-points, spin-polarised): 2.8 min on 4 vCPUs (AMD EPYC)."]}}